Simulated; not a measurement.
{"formula": "ZrCoSn", "space_group": "F-43m", "property": "Mössbauer parameters", "of": {"nucleus": "119Sn"}, "method": {"name": "r²SCAN", "program": "dft", "known_error": "In our tests its isomer shifts missed 27 measured ones by 0.12 mm/s on average, and its splittings were typically a quarter off, and too large for tin(II)."}, "notes": ["The parameters are for atoms at rest. Velocities are for the γ ray of 23.87 keV. The splitting has the sign of eQVzz, for the excited level's tabulated quadrupole moment Q of −132 mb (Stone, IAEA, INDC(NDS)-0833, 2021).", "The hyperfine field rests on the calculated magnetic order, leaves out its orbital and dipolar parts, and isn't given as a value. At Sb in Pd₂MnSb it was 15% too large (Phys. Rev. C 13, OSTI 7362589).", "The isomer shift is against CaSnO₃ or SnO₂, from the density at the nucleus by a straight line that is fitted to the measured shifts of 27 sites. How well it ranks similar crystals hasn't been tested.", "Spin–orbit coupling is left out, which can move the gradients at and beside Sn. In our tests it moved some heavy elements' by next to nothing, and Bi's in Bi₂Se₃ by over half.", "The gradients are those of the magnetic state, whose order, uneven filling of the orbitals or slight distortion can give a site a gradient or an asymmetry that the structure's symmetry forbids.", "The remaining notes are on the crystal's structure and ground state.", "r²SCAN puts the magnetic metals Cr, Fe and Co too low in energy beside many of their compounds, so one that has been made can seem unstable, most of all where that element is among its competing phases.", "r²SCAN can give a metal moments that are too large, or that the real one lacks, and can choose the wrong order."], "caution": "The crystal's structure or ground state is in some doubt; see the notes after the results.", "structure": {"cell": {"a": 6.157}, "sites": [["Zr", "4a", 0, 0, 0], ["Co", "4c", 0.25, 0.25, 0.25], ["Sn", "4b", 0.5, 0.5, 0.5]], "relaxed_in": "r²SCAN", "starting_structure": "a calculated one from the Alexandria database"}, "values": {"sites": {"Sn": {"isomer_shift_mm_per_s": 1.54, "quadrupole_splitting_mm_per_s": 0.04, "Vzz_1e21_V_per_m2": -0.43, "asymmetry": 0, "Vzz_axis": "along ⟨100⟩", "contact_hyperfine_field_T": null}}}, "ground_state": {"method": "r²SCAN", "program": "dft", "energy_above_hull_meV_per_atom": 38, "magnetic_order": "antiferromagnetic"}, "notes_on_the_results": {"notes": ["At Sn the calculation gives a contact hyperfine field of zero.", "By Löwdin's projections, Sn's valence shell holds 1.38 s and 3.23 p electrons, of which the p orbital along the axis of Vzz holds 1.08 electrons, and the two across it 1.08 each on average. These counts move charge from anions to cations, so they compare only between sites with like neighbours, and to about 0.03 electron. In our tests an imbalance of under 0.2 electron followed the gradient poorly. In a few test crystals an s electron was worth about +3.6 mm/s of shift, and a p electron −0.4.", "The structure's symmetry would allow no gradient at Sn, but the magnetic order, or a distortion too slight to be shown, breaks that symmetry.", "The remaining notes are on the crystal's structure and ground state.", "Another structure of this formula, a measured one (COD 1525309) in space group P-62m, lies 17 meV per atom below the crystal.", "In its magnetic order, a distortion strains the crystal by up to 0.2%, which is averaged out in the structure that is given."]}, "run_times": {"this_property": ["r²SCAN single point with electric field gradients, 2 runs (6 atoms, spin-polarised): 60 s (1,694 k-points) and 2.4 min (3,380 k-points) on 16 vCPUs (Intel Xeon).", "r²SCAN single point (6 atoms, 2,048 k-points, spin-polarised): 77 s on 16 vCPUs (Intel Xeon).", "Together these used 75 vCPU-minutes."]}}